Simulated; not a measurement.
{"formula": "Mg3Ir2In3", "space_group": "P-62m", "property": "relaxed structure and formation energy", "method": {"name": "r²SCAN", "program": "our DFT code", "known_error": "On alloys and other crystals with few anions or none in our tests, it missed measured formation enthalpies by 0.05 eV per atom and volumes by 1.5% on average. Its competing phases and elements may have used any of our builds. Put on one zero, their energies agreed within 0.13 meV per atom in nine of ten, but about one magnetic run in fifty ended in another state."}, "notes": ["A learned potential took the relaxation's first steps, and DFT finished it. No distortion of lower symmetry was looked for, except any that an order of spins or orbitals brings, so the crystal may be unstable against one.", "The values with spin–orbit coupling rest on a further run, with no atom moved. All the others leave it out. In our tests on six compounds, our DFT code and VASP differed by 0.01 eV per atom on average in the coupling's effect on the formation energy.", "The hull is built from a list of measured and predicted phases of these elements, in the same method. Most of those were relaxed by a learned potential and then loosely by DFT, which in a few left the potential's cell as it was.", "In our tests the cohesive energies of 22 transition metals missed by 0.4 eV per atom on average, and a compound carries its elements' errors in proportion.", "The states at the Fermi level are averaged over about 0.1 eV.", "The formation energy is relative to hcp Mg, fcc Ir and tetragonal In.", "Our list of phases has no other structure of this formula, so none was compared."], "values": {"formation_energy_eV_per_atom": -0.274, "energy_above_hull_meV_per_atom": 84, "cohesive_energy_eV_per_atom": 3.6, "band_gap_eV": 0.0, "states_at_fermi_level_per_eV_per_atom": 0.37, "unenhanced_sommerfeld_coefficient_mJ_per_K2_per_mol_of_atoms": 0.88, "density_g_per_cm3": 8.82, "volume_Å3_per_atom": 18.86, "magnetic_order": "none", "formation_energy_with_spin_orbit_eV_per_atom": -0.262, "band_gap_with_spin_orbit_eV": 0.0, "states_at_fermi_level_with_spin_orbit_per_eV_per_atom": 0.37, "dimensions_of_bonding": 3, "is_polar": false, "nearest_neighbours_Å": {"Mg–Ir": 2.75, "Ir–In": 2.83}, "neighbours": {"Mg": "4 Ir at 2.75 Å, 6 In (2 at 2.97 and 4 at 3.09 Å) and 2 Mg at 3.13 Å", "Ir": "6 Mg at 2.75 Å, 3 In at 2.83 Å and 2 Ir at 3.13 Å", "In": "2 Ir at 2.83 Å, 6 Mg (2 at 2.97 and 4 at 3.09 Å) and 4 In (2 at 3.13 and 2 at 3.28 Å)"}, "lowest_mixture_of_other_formulas": [{"formula": "MgIrIn2", "space_group": "Pnma", "share_of_atoms": 0.5, "formation_energy_eV_per_atom": -0.338, "structure_is_by_analogy": true}, {"formula": "Mg2IrIn", "space_group": "P6_3/mmc", "share_of_atoms": 0.5, "formation_energy_eV_per_atom": -0.379, "structure_is_from": "OQMD"}], "energy_above_that_mixture_meV_per_atom": 84}, "structure": {"cell": {"a": 7.464, "c": 3.127}, "sites": [["Mg", "3f", 0.4078, 0, 0], ["Ir", "2d", "1/3", "2/3", 0.5], ["In", "3g", 0.7465, 0, 0.5]], "relaxed_in": "r²SCAN", "before_relaxation": {"source": "a calculated one from the Alexandria database", "space_group": "P-62m", "cell": {"a": 7.503, "c": 3.169}, "sites": [["Mg", "3f", 0.4101, 0, 0], ["Ir", "2d", "1/3", "2/3", 0.5], ["In", "3g", 0.7506, 0, 0.5]]}}, "notes_on_the_results": {"notes": ["No lower state came from starting with parallel or opposed spins."]}, "run_times": {"relaxation_and_ground_state": ["The learned potential PET-MAD, first guess at the structure, which DFT may not use (8 atoms): 10 s on 4 vCPUs (AMD EPYC).", "Our DFT code, r²SCAN single point, 10 runs: from 11 s (8 atoms, 275 k-points, light settings) to 46 s (16 atoms, 150 k-points, spin-polarised, light settings) on 4 vCPUs (Intel Xeon), summing to 3.8 min.", "Our DFT code, r²SCAN single point (16 atoms, 198 k-points, spin-polarised, light settings): 22 s on 16 vCPUs (Intel Xeon).", "Our DFT code, r²SCAN relaxation (8 atoms, 300 k-points, 10 steps): 41 s on 4 vCPUs (Intel Xeon).", "Our DFT code, r²SCAN relaxation (8 atoms, 784 k-points, 5 steps): 20 s on 16 vCPUs (Intel Xeon).", "Our DFT code, r²SCAN single point with band energies (8 atoms, 351 k-points, bands at 152 k-points): 42 s on 4 vCPUs (Intel Xeon).", "Our DFT code, r²SCAN single point with density of states (8 atoms, 144 k-points, 1,152-point k-mesh for the density of states): 22 s on 4 vCPUs (Intel Xeon).", "Our DFT code, r²SCAN+SOC single point with density of states (8 atoms, 144 k-points, 1,152-point k-mesh for the density of states): 18 s on 16 vCPUs (Intel Xeon).", "Together these used 39 vCPU-minutes."]}}